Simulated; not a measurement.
{"series": "Films of TiGa (space group P4/mmm) with diffuse faces", "what_changes": "the face and the current's direction", "about": "These values are gathered from the members' own records, and the series may have further members that aren't given here. A pair of members is compared in the methods that have both. The methods disagree on it if two put it in opposite orders, each by more than any stated margin, and it's otherwise too close to tell if one is within that margin. Signs are counted likewise. A percentage is null where the mean size is within the margin. Agreement between methods doesn't show that they're right.", "quantities": [{"quantity": "the resistivity at 10 nm and 295 K, in µΩ cm", "methods_and_checks": ["Plane-wave PAW DFT, on perfect crystals, each at its functional's own 0 K lattice. Each film or square line is a flawless single crystal at 295 K, with the bulk's bands, and with walls that are assumed to scatter every electron diffusely. Grain boundaries, liners, surface states and confinement are left out, so the narrowest widths only show that model's limit. It's solved in the relaxation-time approximation, in which each state takes the transport time of the nearest patch of the Fermi surface in the bulk's full Boltzmann solution for scattering by phonons. A mean is over 192 evenly spread orientations, as for long grains in series. This model passed its lab check on elemental metals' films. With diffuse faces the main method differed from 16 measured rises in resistivity of thin single-crystal films, of 6 elemental metals and nearly all from one laboratory, by 39% on average (12 too low), where our limit for passing is 50%, and gave about half of the one magnet's. It differed from 12 less certain values by a factor of 1.5 on average. An earlier study of this model missed a stricter limit on more films. Lines are unchecked. No compound has a firm check. The indices count a conventional cell whose a, b and c are 2.80, 2.80 and 3.95 Å."], "members": [{"member": "(001), with the current along [100]", "r²SCAN": 14.3, "PBEsol": 14.8, "RPBE": 16.6}, {"member": "(001), with the current at right angles to [100]", "r²SCAN": 14.3, "PBEsol": 14.8, "RPBE": 16.6}, {"member": "(100), with the current along [010]", "r²SCAN": 14.6, "PBEsol": 15.1, "RPBE": 17.0}, {"member": "(100), with the current at right angles to [010]", "r²SCAN": 31.7, "PBEsol": 32.3, "RPBE": 35.8}, {"member": "(110), with the current along [001]", "r²SCAN": 31.7, "PBEsol": 32.4, "RPBE": 35.9}, {"member": "(110), with the current at right angles to [001]", "r²SCAN": 18.4, "PBEsol": 18.5, "RPBE": 20.3}, {"member": "(101), with the current along [010]", "r²SCAN": 14.5, "PBEsol": 15.1, "RPBE": 16.9}, {"member": "(101), with the current at right angles to [010]", "r²SCAN": 27.5, "PBEsol": 28.0, "RPBE": 30.9}, {"member": "(111), with the current along [1-10]", "r²SCAN": 18.0, "PBEsol": 18.1, "RPBE": 19.9}, {"member": "(111), with the current at right angles to [1-10]", "r²SCAN": 29.4, "PBEsol": 29.9, "RPBE": 33.0}], "agreement": {"margin": 0.2, "all methods": {"on_each_member's_sign": {"agree": 10, "disagree": 0}, "on_each_pair's_order": {"agree": 40, "disagree": 0, "too_close_to_tell": 5}}, "PBEsol against r²SCAN": {"on_each_member's_sign": {"agree": 10, "disagree": 0}, "on_each_pair's_order": {"agree": 40, "disagree": 0, "too_close_to_tell": 5}, "mean_difference": 0.46, "mean_absolute_difference_as_percent_of_the_mean_size": 2.1, "mean_absolute_difference_in_changes_between_members_as_percent_of_their_mean_size": 2.4}, "RPBE against r²SCAN": {"on_each_member's_sign": {"agree": 10, "disagree": 0}, "on_each_pair's_order": {"agree": 40, "disagree": 0, "too_close_to_tell": 5}, "mean_difference": 2.85, "mean_absolute_difference_as_percent_of_the_mean_size": 13.3, "mean_absolute_difference_in_changes_between_members_as_percent_of_their_mean_size": 11.7}}}]}